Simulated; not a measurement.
{"formula": "Rb2AgAsS4", "space_group": "Fddd", "property": "relaxed structure and formation energy", "method": {"name": "r²SCAN+rVV10", "program": "dft"}, "notes": ["A learned potential took the relaxation's first steps, and DFT finished it. No distortion of lower symmetry was looked for, except any that an order of spins or orbitals brings, so the crystal may be unstable against one.", "The hull is built from a list of measured and predicted phases of these elements, in the same method. Most of those were relaxed by a learned potential and then loosely by DFT, which in a few left the potential's cell as it was.", "In our tests the cohesive energies of 22 transition metals missed by 0.4 eV per atom on average, and a compound carries its elements' errors in proportion.", "The formation energy is relative to bcc Rb, fcc Ag, grey As and orthorhombic S₈.", "r²SCAN+rVV10 puts Cu's and Ag's filled d levels too high, so such a compound's gap is typically 0.6 to 1.1 eV too narrow, and can close."], "values": {"formation_energy_eV_per_atom": -0.74, "energy_above_hull_meV_per_atom": 26, "cohesive_energy_eV_per_atom": 3.26, "band_gap_eV": 1.85, "gap_is_direct": false, "least_direct_gap_eV": 2.09, "density_g_per_cm3": 3.48, "volume_Å3_per_atom": 28.73, "magnetic_order": "none", "dimensions_of_bonding": 3, "is_polar": false, "nearest_neighbours_Å": {"As–S": 2.18, "Ag–S": 2.61, "Rb–S": 3.36}, "neighbours": {"Rb": "8 S (6 at 3.36 to 3.49 and 2 at 4.03 Å) and 2 Ag at 3.88 Å [2 more S at 4.46 Å]", "Ag": "4 S at 2.61 Å [AgS₄, with angles of 85, 122 and 123°]", "As": "4 S at 2.18 Å [AsS₄ tetrahedron]", "S": "1 As at 2.18 Å, 1 Ag at 2.61 Å (As–S–Ag 83°) and 4 Rb (3 at 3.36 to 3.49 and 1 at 4.03 Å)"}, "shortest_distances_of_other_pairs_Å": {"Rb–As": 3.88}, "lowest_mixture_of_other_formulas": [{"formula": "Rb3AsS4", "space_group": "Pnma", "share_of_atoms": 0.5, "formation_energy_eV_per_atom": -1.069, "structure_is_from": "Alexandria"}, {"formula": "RbAg2AsS4", "space_group": "I222", "share_of_atoms": 0.5, "formation_energy_eV_per_atom": -0.463, "structure_is_from": "Alexandria"}], "energy_above_that_mixture_meV_per_atom": 26}, "structure": {"origin_choice": 2, "cell": {"a": 6.394, "b": 12.81, "c": 22.451}, "sites": [["Rb", "16g", 0.125, 0.125, 0.4422], ["Ag", "8a", 0.125, 0.125, 0.125], ["As", "8b", 0.125, 0.125, 0.625], ["S", "32h", 0.0754, 0.2781, 0.9309]], "relaxed_in": "r²SCAN+rVV10", "before_relaxation": {"source": "a calculated one from the Open Quantum Materials Database", "space_group": "Fddd", "origin_choice": 2, "cell": {"a": 6.497, "b": 13.306, "c": 22.928}, "sites": [["Rb", "16g", 0.125, 0.125, 0.4433], ["Ag", "8a", 0.125, 0.125, 0.125], ["As", "8b", 0.125, 0.125, 0.625], ["S", "32h", 0.0746, 0.28, 0.9295]]}}, "notes_on_the_results": {"notes": ["Through its 4 S, Ag shares edges with 2 As. Through its 4 S, As shares edges with 2 Ag. That count leaves out Rb.", "Another structure of this formula, one from OQMD in space group P-1, lies 26 meV per atom below the crystal. That structure has a formation energy of −0.766 eV per atom and 27.4 Å³ per atom, and is listed with 16 atoms in its primitive cell. On its own mesh of k-points, that structure's gap is 1.9 eV in r²SCAN+rVV10.", "No moments survive from a start with parallel spins.", "The band gap is indirect, from a point near k = (0.49, 0, 0.05) to Γ. The least direct gap lies at a point near k = (0.56, 0, 0.05). Here k is in the reciprocal axes of the conventional cell."], "on_the_method": {"known_error": "On compounds with a large volume per atom in our tests, it missed measured formation enthalpies by 0.06 eV per atom and volumes by 1.7% on average. Its competing phases and elements may have used any of our builds. Put on one zero, their energies agreed within 0.13 meV per atom in nine of ten, but about one magnetic run in fifty ended in another state."}}, "run_times": {"relaxation_and_ground_state": ["The learned potential PET-MAD, first guess at the structure, which DFT may not use (16 atoms): 14 s on 4 vCPUs (Intel Xeon).", "r²SCAN+rVV10 single point (16 atoms, 20 k-points, spin-polarised): 17 s on 4 vCPUs (Intel Xeon).", "r²SCAN+rVV10 single point (16 atoms, 96 k-points): 4 s on 16 vCPUs (AMD EPYC).", "r²SCAN+rVV10 relaxation (16 atoms, 20 k-points, 6 steps): 12 s on 16 vCPUs (Intel Xeon).", "r²SCAN+rVV10 single point with band energies, 3 runs (16 atoms, 20 k-points): from 5 s (bands at 41 k-points) to 14 s (bands at 47 k-points) on 16 vCPUs, summing to 24 s.", "Together these used 13 vCPU-minutes."]}}